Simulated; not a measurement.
{"formula": "Y4Mg3Ru2", "space_group": "P2/m", "property": "orbital make-up of the electronic states", "method": {"name": "r²SCAN, with Löwdin's projections of the states", "program": "our DFT code", "known_error": "In our tests on 61 crystals, our DFT code and VASP agreed within 0.05 eV on a centre and 1 point on a share nine times in ten, but another choice of orbitals often changes a share by 10 to 60% of itself, and typically moves a centre by 0.1 eV, or by 0.3 for an early metal's d and 0.7 for a metal's p."}, "notes": ["Our DFT code projects the states on free atoms' orbitals, made orthogonal by Löwdin's method, and our own script averages over energy, so counts and shares are approximate.", "A shell's centre is the mean energy of the middle 80% of its filled states, over all its element's atoms, and its marks are the means around their 10% and 90% points. Its count includes its share of the bonds, so a formally empty shell has one too.", "Energies are from the Fermi level, and states are counted down to −12 eV, or −17 for Y 4d. A shell may have gaps between its marks, so its centre is a mean and needn't be a level. Weight in a distant band can pull a mark far out, and the centre too.", "Densities of states are of both spins, and are converged to about 5%, except beside narrow peaks and in dips. Those at the Fermi level are averaged over about 0.1 eV, so beside a steep edge they take in its tail.", "The rest of the states lies in shells that aren't named, such as most elements' outer s, or in no orbital, as between the atoms. Most metals' empty p shells aren't projected on, so their neighbours' counts and shares take in part of that weight.", "The d shell of Y is wide enough to take in part of the neighbours' states, so its weight in the filled states and at the Fermi level can be too high."], "structure": {"cell": {"a": 7.357, "b": 3.991, "c": 8.156, "beta": 109.68}, "sites": [["Y", "2m", 0.091, 0, 0.7331], ["Y", "2m", 0.402, 0, 0.1866], ["Mg", "1b", 0, 0.5, 0], ["Mg", "2n", 0.2875, 0.5, 0.5085], ["Ru", "2n", 0.3487, 0.5, 0.8749]], "relaxed_in": "r²SCAN", "starting_structure": "a calculated one, made by putting other elements into a structure from the Materials Project or the Crystallography Open Database and relaxing it with the learned potential PET-OMat"}, "values": {"filled_shells": {"Y 4d": {"electrons_per_atom": 2.2, "centre_eV": -1.64, "lower_mark_eV": -3.3, "upper_mark_eV": -0.3}, "Ru 4d": {"electrons_per_atom": 7.6, "centre_eV": -2.13, "lower_mark_eV": -3.3, "upper_mark_eV": -0.7}}, "states_at_the_fermi_level_per_eV_per_atom": 0.68, "mean_states_per_eV_per_atom_in_ranges_from_the_fermi_level": {"−1.5 to 0 eV": 0.83, "−0.3 to 0 eV": 0.67, "0 to 0.3 eV": 0.8, "0 to 1.5 eV": 0.75}, "shares_at_the_fermi_level_percent": {"Y 4d": 55, "Ru 4d": 18, "the rest": 27}, "states_at_the_fermi_level_per_eV_per_atom_of_its_element": {"Y 4d": 0.84, "Ru 4d": 0.56}}, "ground_state": {"method": "r²SCAN", "program": "our DFT code", "energy_above_hull_meV_per_atom": 58, "magnetic_order": "none"}, "notes_on_the_results": {"notes": ["Within 1.5 eV of the Fermi level the density of states, per eV and atom and averaged over about 0.1 eV, is highest (1.33) at −0.85 eV. It stays above half of that from −1.08 to −0.18 eV. Within 1.5 eV of the Fermi level it is lowest (0.59) at +1.00 eV."]}, "run_times": {"this_property": ["Our DFT code, r²SCAN single point with density of states (9 atoms, 225 k-points, 1,530-point k-mesh for the density of states): 34 s on 16 vCPUs (AMD EPYC)."]}}